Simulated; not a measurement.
{"formula": "NaTl2PaTe4", "space_group": "P2/m", "property": "Bader charges", "method": {"name": "r²SCAN+rVV10, with Bader's analysis of the density", "program": "our DFT code", "known_error": "In our tests on over 100 crystals, our DFT code's and VASP's mean charges of an element differed by 0.01 e in the median, and by about 0.3 e at most, in perchlorates, where our DFT code's match a calculation with all the electrons."}, "notes": ["Sites are numbered by element in the order of the structure's list, and are given only where an element's atoms differ by 0.05 e or more.", "A Bader charge is not an oxidation state: in a salt it's usually smaller, and in an alloy it also counts how the atoms share the space.", "Our own script averages the atoms' charges, and gives any maximum of the density on a bond between two like atoms of a non-metal or metalloid to those atoms.", "The values leave out spin–orbit coupling.", "The remaining notes are on the crystal's structure and ground state.", "Few compounds of Pa have been made, so a missing competing phase is likelier than usual.", "The ground state's two gaps alone don't show whether spin–orbit coupling has inverted the bands.", "With spin–orbit coupling a gap in r²SCAN+rVV10 is usually too narrow, unless the bands are inverted, so it needn't be nearer the real one than the gap without."], "caution": "The crystal's structure or ground state is in some doubt; see the notes after the results.", "values": {"mean_charges_e": {"Na": 0.84, "Tl": 0.48, "Pa": 1.88, "Te": -0.92}, "charges_of_unlike_sites_e": {"Tl1": 0.52, "Tl2": 0.44}, "mean_basin_volumes_Å3": {"Na": 9.8, "Tl": 32.3, "Pa": 22.7, "Te": 44.4}}, "structure": {"cell": {"a": 7.651, "b": 4.493, "c": 8.37, "beta": 107.26}, "sites": [["Na", "1a", 0, 0, 0], ["Tl", "1f", 0, 0.5, 0.5], ["Tl", "1g", 0.5, 0, 0.5], ["Pa", "1e", 0.5, 0.5, 0], ["Te", "2m", 0.2753, 0, 0.7855], ["Te", "2n", 0.2631, 0.5, 0.2181]], "relaxed_in": "r²SCAN+rVV10", "starting_structure": "a calculated one from the Alexandria database"}, "ground_state": {"method": "r²SCAN+rVV10", "program": "our DFT code", "energy_above_hull_meV_per_atom": 8, "magnetic_order": "none"}, "notes_on_the_results": {"notes": ["The remaining notes are on the crystal's structure and ground state.", "In r²SCAN+rVV10, a gap as narrow as this crystal's is often half the real one, or less."]}, "run_times": {"this_property": ["Our DFT code, r²SCAN+rVV10 single point with Bader charges (8 atoms, 140 k-points): 50 s on 4 vCPUs (Intel Xeon)."]}}